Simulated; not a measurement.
{"material": "amorphous Si₆₄N₃₁H₅ at 2.608 g/cm³", "nominal_atomic_percent": {"H": 5.0, "N": 31.0, "Si": 64.0}, "how_its_cells_were_made": "Learned potentials (NEPs) cooled 6 melts of about 106 atoms (starting temperature 3300 to 3700 K) at 7.2 to 32 K/ps, at the stated density. Of several coolings of each, the amorphous one of lowest energy was annealed by the learned potential PET-MAD. The amorphous ones were 6 from NEP89. VASP, in r²SCAN+rVV10 without spin, then relaxed each glass's atoms at 0 K. Springs hindered gas molecules from forming while it was hot. The density is an input. So fast a quench leaves far more dangling bonds than a real film has, and the composition may really crystallise or unmix.", "cell": "Number 6 of 6. One cell's values scatter about the glass's.", "atoms_in_the_cell": {"H": 6, "N": 32, "Si": 67}, "structure": {"method": "A learned potential's quench, last relaxed in r²SCAN+rVV10 by our DFT code.", "cubic_cell_side_angstrom": 11.415, "positions_angstrom": {"H": [[6.8, 4.28, 2.56], [4.54, 1.28, 8.23], [10.46, 6.22, 8.64], [10.78, 7.29, 0.12], [2.77, 7.3, 6.85], [0.79, 7.44, 9.81]], "N": [[6.72, 5.13, 6.05], [2.83, 9.1, 4.71], [8.17, 4.99, 8.68], [4.46, 5.46, 7.53], [2.47, 2.77, 3.85], [5.27, 3.04, 0.83], [5.75, 2.16, 3.56], [1.87, 4.51, 1.71], [7.9, 1.48, 1.86], [4.3, 4.57, 3.16], [5.24, 9.95, 5.9], [6.43, 1.13, 6.0], [8.7, 0.12, 10.94], [4.52, 3.24, 5.72], [10.89, 1.62, 5.77], [7.45, 2.63, 10.35], [8.02, 10.28, 6.38], [2.61, 5.15, 5.44], [6.54, 7.73, 6.83], [5.62, 4.76, 9.98], [4.2, 5.69, 0.66], [2.87, 7.11, 2.61], [8.07, 0.92, 8.24], [11.1, 9.91, 0.13], [9.74, 10.26, 8.89], [6.9, 11.13, 3.83], [8.62, 3.18, 6.59], [4.66, 6.93, 5.02], [3.74, 0.6, 5.02], [8.72, 2.14, 4.03], [2.79, 10.52, 7.24], [6.3, 3.17, 7.88]], "Si": [[11.25, 10.06, 8.06], [11.39, 1.33, 2.19], [1.05, 4.93, 6.24], [8.25, 4.88, 6.88], [5.38, 8.94, 7.32], [6.65, 10.88, 5.52], [8.88, 8.91, 3.22], [3.2, 9.2, 8.36], [9.28, 2.37, 2.37], [1.21, 1.14, 10.13], [6.14, 9.94, 9.28], [3.89, 7.98, 3.82], [3.25, 10.24, 1.08], [6.23, 7.78, 10.02], [6.95, 3.92, 9.31], [3.61, 6.28, 6.25], [4.53, 4.16, 11.16], [6.04, 1.86, 11.16], [1.14, 8.53, 4.86], [10.56, 4.43, 11.09], [2.43, 8.05, 1.06], [2.58, 3.1, 10.06], [6.35, 6.71, 5.41], [5.55, 7.0, 0.73], [7.28, 1.37, 3.47], [7.89, 7.91, 7.93], [0.08, 0.54, 4.48], [9.32, 4.6, 1.59], [11.11, 4.32, 4.44], [8.17, 10.58, 8.12], [7.38, 2.04, 7.14], [0.85, 11.23, 0.57], [9.4, 5.85, 9.62], [3.47, 3.96, 4.56], [4.81, 6.08, 9.12], [3.25, 5.48, 2.16], [1.55, 0.12, 8.02], [9.08, 9.19, 5.47], [1.09, 8.14, 8.51], [2.22, 1.4, 4.87], [9.59, 10.05, 10.63], [5.14, 8.89, 2.11], [11.15, 10.05, 5.73], [0.39, 7.07, 6.58], [10.78, 2.56, 9.71], [5.54, 3.5, 2.51], [7.09, 10.09, 2.41], [3.95, 10.47, 10.24], [2.97, 6.43, 10.8], [5.07, 1.74, 5.09], [8.66, 1.49, 9.77], [7.66, 6.26, 1.29], [5.46, 4.2, 6.81], [0.96, 1.89, 6.72], [4.25, 1.31, 9.7], [9.67, 2.74, 5.31], [0.13, 8.35, 0.84], [7.44, 0.29, 0.73], [8.48, 7.72, 10.86], [9.48, 6.96, 6.39], [7.81, 6.89, 3.54], [1.42, 4.7, 11.41], [1.18, 3.31, 2.81], [11.07, 8.03, 3.06], [1.0, 3.61, 8.25], [10.0, 5.99, 3.42], [3.59, 10.42, 5.68]]}}, "density": {"method": "It's an input.", "g_per_cm3": 2.61}, "pressure": {"method": "The static pressure at that density, in r²SCAN+rVV10 by our DFT code.", "known_error": "It was within 1.5 GPa of VASP's in 19 films. It depends on the quench, and isn't a prediction of a deposited film's stress.", "gpa": 1.0}, "thermal_conductivity": {"method": "Calculated by the harmonic theory of Allen and Feldman, in r²SCAN+rVV10 without spin, by our plane-wave PAW DFT code. That relaxed the cell's atoms again at its volume, to 0.003 eV/Å, and found its force constants by perturbation theory, at 500 eV and the k-point (¼, ¼, ¼). They were interpolated to 4×4×4 wavevectors. The long-ranged forces of the Born charges are left out in this cell, where the filled and empty levels at that k-point, which may be a defect's, lie within 0.5 eV, and the levels there are smeared by 0.05 eV. A mode's diffusivity sums its couplings to the others by the heat flux, and we gave that sum's delta function a Gaussian's standard deviation of 1.4 meV, which is four spacings of the lower half of the modes. The modes have Bose–Einstein statistics, and the structure is frozen at every temperature. Anharmonicity, the long free paths of sound waves, any electrons' heat and a film's interfaces are left out.", "known_error": "It failed its check, and can read far too low. For 17 films of silicon nitride, silicon and carbon at room temperature, it gave a median 0.7 of the measured value, and 0.4 to 1.0 for eight in ten. It told them apart no better than one constant does. Hydrogenated silicon came out at a third of the measured value, and a bulk diamond-like carbon at under a tenth. Three carbon films read 0.8 to 1.5 at room temperature, and 0.4 to 0.9 at 100 K.", "cautions": ["Some of these results are doubtful; see the notes after them."], "at_300_k_w_per_m_k": 0.856, "along_x_y_and_z_at_300_k_w_per_m_k": [0.894, 0.828, 0.845], "by_temperature_w_per_m_k": {"100 K": 0.424, "150 K": 0.61, "200 K": 0.728, "250 K": 0.805, "300 K": 0.856, "400 K": 0.916, "500 K": 0.948, "600 K": 0.967}, "notes_on_the_results": {"cautions": ["In this cell, halving or doubling the Gaussian changes the value at 100 K by 13%."]}}, "run_times": ["r²SCAN+rVV10 relaxation, perturbation theory and Allen–Feldman sums in our DFT code (105 atoms): 625 s on 16 vCPUs (AMD EPYC)."]}